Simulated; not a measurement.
{"formula": "YSeF", "space_group": "P2_1/m", "property": "point defect", "of": {"defect": "interstitial Y"}, "method": {"name": "r²SCAN supercell at one k-point, searched from several starting structures in PBEsol, relaxed in VASP, given its energies by single points in our DFT code, corrected for its size, and set against HSE06's band edges", "program": "VASP 6.6.1 for the supercells' structures, with our DFT code for their energies, our DFT code for the band edges and the permittivity, and pydefect 0.10.1 for the correction", "known_error": "This sort of defect wasn't checked systematically, but donors' levels deeper than 0.1 eV were 0.4 eV from measured ones on average, and anion vacancies' 0.6 eV; formation energies were 0.5 eV off for Schottky and Frenkel pairs, nearly all in halides, and a like calculation of neutral oxygen vacancies was 0.8 eV off. All those tests but the oxygen vacancies' had VASP's energies for the supercells, and not our DFT code's. The cells weren't relaxed again in our DFT code, which would usually change the energies only slightly. A capture's relaxation and emission peak are more sensitive to that."}, "notes": ["Charges from +3 to −3 were calculated, in a supercell of 72 atoms whose images lie 10.0 Å apart. There, at one mean-value k-point, away from Γ, VASP relaxed 22 defect structures with PBEsol, and then, with r²SCAN, the best at each charge that the defect held. A relaxation stops, often at its first step in the second functional, once it is predicted to gain under 4 meV more in the first or 8 meV in the second, and that gain is counted. One that runs out of steps may have up to 50 meV left. The size correction (after Kumagai and Oba) uses a static permittivity of 12.8 to 13.7 by axis.", "The remaining notes are on the crystal's structure and ground state.", "The gap in r²SCAN is typically 20 to 30% too narrow, by our tests."], "caution": "Some of these results are doubtful; see the notes after them.", "structure": {"cell": {"a": 9.982, "b": 4.086, "c": 13.033, "beta": 104.73}, "sites": [["Y", "2e", 0.0389, 0.25, 0.3799], ["Y", "2e", 0.377, 0.25, 0.8864], ["Y", "2e", 0.5443, 0.25, 0.3726], ["Y", "2e", 0.8831, 0.25, 0.8609], ["Se", "2e", 0.1602, 0.25, 0.9885], ["Se", "2e", 0.3289, 0.25, 0.4819], ["Se", "2e", 0.5868, 0.25, 0.7708], ["Se", "2e", 0.7579, 0.25, 0.2642], ["F", "2e", 0.0859, 0.25, 0.2062], ["F", "2e", 0.5503, 0.25, 0.0444], ["F", "2e", 0.9128, 0.25, 0.6935], ["F", "2e", 1.0189, 0.25, 0.5501]], "relaxed_in": "r²SCAN", "starting_structure": "a calculated one from the Materials Project"}, "values": {"host_band_gap_eV": 3.05, "stable_charges": [3, 2, 1, 0, -1, -2], "transition_levels": [{"charges": "+3/+2", "above_valence_band_eV": 1.3, "below_conduction_band_eV": 1.75}, {"charges": "+2/+1", "above_valence_band_eV": 2.08, "below_conduction_band_eV": 0.98}, {"charges": "+1/0", "above_valence_band_eV": 2.59, "below_conduction_band_eV": 0.46}, {"charges": "0/-1", "above_valence_band_eV": 3.01, "below_conduction_band_eV": 0.05}, {"charges": "-1/-2", "above_valence_band_eV": 3.05, "below_conduction_band_eV": 0.0}], "formation_energy_with_fermi_level_at_valence_band_top_eV": {"+3": -1.92, "+2": -0.62, "+1": 1.46, "0": 4.05, "-1": 7.06, "-2": 10.11, "-3": 13.47}, "formation_energy_with_fermi_level_in_mid_gap_eV": 2.43, "growth_for_these_energies": {"favours_the_defect": "most", "chemical_potentials_from_elements_at_0_K_eV": {"Y": -1.74}, "in_equilibrium_with": ["the phases into which the crystal would decompose, in its place", "solid Y₂Se₃ from the Materials Project", "solid Y₃Se₄ (structure by analogy)"]}, "opposite_growth": {"chemical_potentials_from_elements_at_0_K_eV": {"Y": -5.5}, "in_equilibrium_with": ["the phases into which the crystal would decompose, in its place", "elemental Se", "solid Y₂Se₃ from the Materials Project"], "adds_to_formation_energy_eV": 3.76}, "unpaired_electrons": {"+3": 0, "+2": 1, "+1": 2, "0": null, "-1": null, "-2": 1}, "capture_of_a_carrier": {"charge_before": 3, "captures": "electron", "zero_phonon_line_eV": 1.75, "relaxation_energy_eV": 0.95, "mean_phonon_energy_meV": null, "huang_rhys_factor": null, "classical_barrier_to_nonradiative_capture_eV": null, "emission_peak_if_radiative_eV": 0.8, "emission_width_at_300_K_eV": 0.53}}, "ground_state": {"method": "r²SCAN", "program": "our DFT code", "energy_above_hull_meV_per_atom": 12, "magnetic_order": "none"}, "notes_on_the_results": {"notes": ["Aligned by the mean electrostatic potential, HSE06's valence-band top lies 0.29 eV below r²SCAN's, and its conduction-band bottom 0.19 eV above r²SCAN's, whose gap is 2.58 eV with the supercell's settings. Unless it is said below, a deep level stays put while those edges move, so its depth changes by that edge's shift.", "The formation energies and levels are from single points in our DFT code with r²SCAN, at the same k-point, on the structures that VASP relaxed: the perfect cell's and the defect's at charges of +3, +2, +1, 0, −1, −2 and −3. The elements' energies are our DFT code's too, as the chemical potentials are. The structures, the spins, the orbitals that decide which states count and the relaxation that follows a capture are VASP's. So are r²SCAN's own gap and band edges above.", "At a charge of +3, it has 2 F at 2.20 to 2.28 Å and 3 Se at 2.61 Å, and one F atom has moved 0.8 Å towards it. At a charge of +2, with one unpaired electron and 49% of the atoms' spin on one Y, it has 4 F at 2.30 to 2.52 Å and 3 Se at 2.72 Å, and 3 F atoms have moved 0.9 Å off their sites. At a charge of +1, with two unpaired electrons and 44% of the atoms' spin on one Y, it has 4 F at 2.32 to 2.58 Å and 3 Se at 2.73 Å, and 4 F atoms have moved 0.6 to 0.8 Å off their sites. At a charge of 0, with three unpaired electrons and 39% of the atoms' spin on one Y, it has 4 F at 2.36 to 2.63 Å and 3 Se at 2.76 Å, and 4 F atoms have moved 0.7 to 0.8 Å off their sites. At a charge of −1, with two unpaired electrons and 39% of the atoms' spin on one Y, it has 4 F at 2.34 to 2.69 Å and 3 Se at 2.73 to 2.76 Å, and 5 F atoms have moved 0.6 to 0.8 Å off their sites.", "At a charge of −3 it or the atoms near it can rearrange, but the best such structure that was found misses being stable by 0.31 eV where it comes nearest: it has 2 F at 2.31 to 2.75 Å and 3 Se at 2.71 Å, and one F atom has moved 0.7 Å away from it.", "These energies put the crystal 12 meV per atom above its competing phases of other formulas, which is within the functional's error, so it is taken as level with them, which narrows the chemical potentials' range or fixes them. From its element at 0 K, whatever else that would form, it costs 1.74 eV less.", "At a charge of +3 the defect can capture an electron from the conduction-band bottom, which frees 1.75 eV. The atoms then rearrange, by 53.8 amu^½ Å in mass-weighted distance, and give 0.95 eV to phonons, so the emission peaks at 0.80 eV. Of that relaxation, 0.21 eV is the correction for the cell's size, mostly for the ions' polarisation beyond it. The motion and its forces are only those within the cell. An atom moves by 1.5 Å or more, so that distance is too long if a like site lies nearer. By the forces that set off that motion, the phonons' mean energy is 12 meV, and so the Huang–Rhys factor is 78. That makes the band 0.25 eV wide at half its height in the cold, and 0.53 eV at 300 K. The two states' parabolas cross 0.17 eV up, which is the classical barrier to capture without light. Any error in HSE06's gap passes into these energies. One pair of parabolas doesn't describe so long a move, so the phonons' energy, the Huang–Rhys factor and the barrier can't be trusted. In our tests in GaN, this method's emission peaks were 0.15 to 0.9 eV too low.", "The spin isn't settled, since with one unpaired electron the charge of 0 lies only about 0.12 eV higher than with three; and with no unpaired electrons the charge of −1 lies only about 0.05 eV higher than with two. That near the conduction-band bottom, and at so high a charge, (−1/−2) may not lie in the gap at all, given the error of the correction for the cell's size. At charges of −1 and −3, besides the usual starting structures, one of the structures began with this Y in the void that it takes at a charge of +1, and two in other voids that were used for the positive charges. No such starting structure gave a lower state that holds its charge.", "F₂ is taken as no richer than at 1000 K and 1 bar, and all else is at 0 K. With the Fermi level less than 0.64 eV above the valence-band top its energy is below zero, so it would form until it had pushed the Fermi level back.", "The level (0/−1) lies inside r²SCAN's own conduction band, and would leave the gap if it moved with that edge to HSE06's. The level (−1/−2) lies inside r²SCAN's own conduction band, and would leave the gap if it moved with that edge to HSE06's. The charge −1 is stable by only 0.02 eV, which is within this method's error, so it may not be stable at all. Its structure at a charge of −2 isn't described here, and may differ by bonds that are broken or made. Each charge's spin was chosen at a k-point that splits degenerate levels, and in PBEsol unless another came close there, so a higher one may be the true one. Only its likeliest places were calculated, so a lower one may have been missed. Only the nearest neighbours are listed, so longer bonds may be left out. Where Y has a partly filled d shell, its levels are less sure, since r²SCAN misplaces such a shell. HSE06 often makes so wide a gap too narrow, by a few tenths of an eV or, in the widest, by over 2 eV, so levels may lie further from one edge or both than is given, and one just inside the true gap may be missed. The edges' error also passes into the formation energies of charged states, and of those with a shallow or localised carrier."]}, "run_times": {"this_property": ["Our DFT code, r²SCAN single point (24 atoms, 18 k-points): 19 s on 4 vCPUs (AMD EPYC).", "Our DFT code, HSE06 single point with band energies (24 atoms, 18 k-points, bands at 2 k-points): 4.5 min on 16 vCPUs (AMD EPYC).", "Our DFT code, r²SCAN single point with band energies (24 atoms, 36 k-points, bands at 4 k-points): 11 s on 16 vCPUs (AMD EPYC).", "Our DFT code, r²SCAN DFPT Γ-point phonons, permittivity and Born charges with their ground state (24 atoms, 36 k-points, further k-points of its own for the field's response): 3.0 min on 16 vCPUs (AMD EPYC).", "pydefect, finite-size charge corrections, 29 runs: 2 to 3 s each on 4 vCPUs, summing to 64 s.", "Our DFT code, r²SCAN single point, 8 runs (1 k-point): from 59 s (73 atoms, charged cell) to 10 min (73 atoms, spin-polarised, charged cell) on 4 vCPUs (Intel Xeon), summing to 25 min.", "Its runs, timed or not, include those on the perfect crystal, and any on an element, but not those behind its hull of competing phases."]}}